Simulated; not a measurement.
{"formula": "Li2MnF5", "space_group": "C2/c", "property": "lattice thermal conductivity", "of": {"temperature_K": 600}, "method": {"name": "the phonons' Boltzmann equation with three-phonon, four-phonon and isotope scattering but none by spins, and wave-like tunnelling between branches, on forces from r²SCAN+U", "program": "The DFT code, phono3py 4.13 and FourPhonon 1.3, with our own scripts for the force constants", "known_error": "In our tests near 300 K, some in PBEsol, crystals that were too anharmonic for this method or had imaginary modes came out at 0.3 to 4 times the measured value."}, "notes": ["An element's sites are numbered in the order in which the structure lists them.", "Wavevectors q are in the reciprocal axes of the conventional cell.", "The remaining notes are on the crystal's structure and ground state.", "In our tests on five chlorides and bromides, the gap in r²SCAN with a U was up to 1.5 eV too narrow. We have tested no fluoride, whose gap may be several eV too narrow.", "r²SCAN+U can choose the wrong magnetic order, or give one to a crystal that really has none."], "caution": "Some of these results are doubtful; see the notes after them.", "structure": {"cell": {"a": 9.902, "b": 4.968, "c": 7.365, "beta": 112.19}, "sites": [["Li", "8f", 0.1334, 0.4908, 0.238], ["Mn", "4a", 0, 0, 0], ["F", "4e", 0, 0.7842, 0.25], ["F", "8f", 0.0852, 0.3123, 0.4531], ["F", "8f", 0.1804, 0.1485, 0.148]], "relaxed_in": "r²SCAN+U (U = 1.7 eV on Mn)", "starting_structure": "a measured one from the Crystallography Open Database"}, "values": {"conductivity_W_per_m_K": null}, "ground_state": {"method": "r²SCAN+U", "program": "dft", "energy_above_hull_meV_per_atom": 0, "magnetic_order": "antiferromagnetic"}, "notes_on_the_results": {"notes": ["The conductivity isn't settled, since at 600 K the calculated widths of its phonons are on average 26.5% of their frequencies, counting none as over 100%, and we trust this perturbation theory only up to 8%. Without four-phonon scattering, whose calculated rates are unsure once they are so high, the mean width would be 10.2%. The fitted force constants give no imaginary phonon.", "The solution itself came to 1.26 W/(m K), as a mean over directions. That and the figures below may be far off, and count as no values. In our tests, crystals that were too anharmonic mostly came out at 0.4 to 0.9 times their measured conductivities, but CuI at 4 times. The force constants were fitted to the forces in 46 randomly displaced supercells, with Born charges found by perturbation theory with PBEsol+U, on the crystal as relaxed in that, with a U of 3.9 eV on Mn.", "By direction, the solution came to 1.27 W/(m K) along a, 1.36 along b and 1.09 along c, and its principal values are 1.09, 1.34 and 1.36. The lowest lies 8° from c.", "The forces are those of the antiferromagnetic state that was calculated, at 0 K. Its spins or orbitals then have less symmetry than the crystal, so the fit averages the force constants over their domains, and misses the harmonic forces by 0.5%. Heat that the spins carry is left out, and so is their scattering of phonons. That scattering would lower the lattice's part, above all where the spins are disordered. In our test at 300 K, MnF₂, MnO and MnTe, and NiO and Fe₂O₃ with a U, came out at 0.7 to 1.4 times their measured conductivities, but Cr₂O₃ at 3.4 times.", "The heat capacity is 3.74 MJ/(m³ K). In displacements as large as classical thermal motion's, the cubic forces are 29% of the harmonic ones. The strongest bonds set that figure, which says little of a loosely held atom. Over all the modes, most of which carry little heat, the phonons' widths are on average 26.5% of their frequencies, and would be 10.2% without four-phonon scattering. Four-phonon collisions make 41% of the scattering of those that carry the heat.", "Half of the heat is carried by phonons below 62 cm⁻¹, and nine tenths below 435, in a spectrum that reaches 683 and whose widest gap runs from 511 to 546. Half is carried by free paths of over 2.0 nm, in modes that hold 0.80% of the heat capacity. Half is carried by phonons that are faster than 2.5 km/s, and half by those that live longer than 0.61 ps. These medians follow whichever modes still carry the heat, so more scattering can raise them.", "By frequency, in steps of 100 cm⁻¹ from zero, the shares of the heat are 70, 10, 5, 3, 3, 3 and 5%. By branch, counted from the lowest at each wavevector, the first 6 carry 30, 20, 19, 3, 2 and 1%, and the other 42 together 24%.", "These are the 8 modes with the largest shares of the heat on this mesh of 450 wavevectors, each with its number of equivalent wavevectors, its frequency, speed and lifetime, and their joint share: branch 1 at q = (1/5, 0, −1/5), ×2, 25 cm⁻¹, 3.2 km/s, 7.7 ps, 4.0%; branch 1 at q = (1/5, 0, 0), ×2, 16 cm⁻¹, 2.3 km/s, 18 ps, 3.5%; branch 3 at q = (0, 1/9, 0), ×2, 44 cm⁻¹, 5.8 km/s, 2.3 ps, 3.2%; branch 1 at q = (0, 0, 1/5), ×2, 28 cm⁻¹, 3.5 km/s, 4.3 ps, 2.8%; branch 3 at q = (1/5, 1/9, 0), ×4, 56 cm⁻¹, 5.1 km/s, 1.3 ps, 2.5%; branch 3 at q = (1/5, 0, 0), ×2, 38 cm⁻¹, 5.0 km/s, 2.4 ps, 2.3%; branch 1 at q = (0, 1/9, 0), ×2, 20 cm⁻¹, 2.7 km/s, 7.0 ps, 2.1%; branch 2 at q = (1/5, 0, 0), ×2, 19 cm⁻¹, 2.6 km/s, 7.8 ps, 2.0%. The modes nearest Γ also stand for the longer waves that the mesh misses, so their shares, and those of the lowest frequencies, depend on the mesh. The four-phonon rates are sampled at random, so the lifetime and share of a mode that is scattered mostly that way can be far off.", "It would be 29% higher without four-phonon scattering, the same with one isotope of each element, and the same by relaxation times, which treat every collision as resisting the flow. Tunnelling between modes gives 65% of it, or 0.82 W/(m K), which is left out of the shares of the heat above. Our own correction for the longest sound waves, which phono3py's mesh samples poorly, gives 5% of the conductivity. In grains of 100 nm, whose walls scatter every phonon, it is 1.23 W/(m K), or 98% as much. That includes 0.82 W/(m K) of tunnelling, which was calculated again with the walls' scattering added to the modes' widths. Of the heat in those grains, tunnelling aside, half is carried below 67 cm⁻¹ and nine tenths below 451, and the lowest three branches carry 67%. With tunnelling, the conductivity within such a grain is 1.22 W/(m K) along a, 1.34 along b and 1.08 along c. Tunnelling isn't calculated again for the mean values without four-phonon scattering and with one isotope of each element, but is held at 0.82 W/(m K).", "By the fitted force constants, the lowest optical mode at Γ is 100 cm⁻¹, moving the atoms mostly along a, with 57% of its kinetic energy on F (29% on F2 and 27% on F3) and 38% on Mn; and the lowest mode of the waves that double the cell, at the zone-boundary point q = (1, 0, 0), is 60 cm⁻¹, moving the atoms mostly along c, with 50% of its kinetic energy on F (22% on F2 and 16% on F3) and 42% on Mn. A mode can be low because its atoms are heavy, so these shares needn't show which atom is held most loosely.", "At 600 K its phonons are strongly damped. Heat then also shifts their frequencies, which is left out, and can change the value by a third or more.", "A separate calculation of its harmonic spectrum, by frozen waves, found no imaginary mode at its own wavevectors."]}, "run_times": {"this_property": ["Drawing of randomly displaced supercells: 3 s on 4 vCPUs (AMD EPYC).", "r²SCAN+U single point, 50 runs (spin-polarised): from 20 s (96 atoms, 4 k-points) to 85 s (160 atoms, 6 k-points) on 16 vCPUs (AMD EPYC), summing to 34 min.", "PBEsol+U single point, 3 runs (32 atoms, spin-polarised): from 8 s (30 k-points) to 21 s (120 k-points) on 16 vCPUs (AMD EPYC), summing to 38 s.", "PBEsol+U search for the lowest filling of the orbitals (32 atoms, 8 k-points, spin-polarised, light settings): 10 s on 4 vCPUs (AMD EPYC).", "PBEsol+U relaxation (32 atoms, 30 k-points, spin-polarised, 6 steps): 15 s on 16 vCPUs (AMD EPYC).", "PBEsol+U single point with band energies, 2 runs (32 atoms, 120 k-points, spin-polarised): 26 s (bands at 53 k-points) and 31 s (bands at 114 k-points) on 16 vCPUs (AMD EPYC).", "PBEsol+U DFPT permittivity and Born charges with their ground state (32 atoms, 60 k-points, further k-points of its own for the field's response, spin-polarised): 50 s on 16 vCPUs (AMD EPYC).", "phono3py and FourPhonon, phonon Boltzmann transport with three-phonon scattering and randomly sampled four-phonon processes, after a fit of force constants to given forces (16 atoms, 450 three-phonon q-points): 5.4 min on 16 vCPUs (Intel Xeon).", "Together these used 11 vCPU-hours."]}}